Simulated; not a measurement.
{"formula": "Sc2CoSn2", "space_group": "Ibam", "property": "relaxed structure and formation energy", "method": {"name": "r²SCAN", "program": "dft", "known_error": "On magnetic metals in our tests, it missed measured formation enthalpies by 0.08 eV per atom and volumes by 2% on average. Its competing phases and elements may have used any of our builds. Put on one zero, their energies agreed within 0.13 meV per atom in nine of ten, but about one magnetic run in fifty ended in another state."}, "notes": ["A learned potential took the relaxation's first steps, and DFT finished it. No distortion of lower symmetry was looked for, except any that an order of spins or orbitals brings, so the crystal may be unstable against one.", "The values with spin–orbit coupling rest on a further run, with no atom moved and the spins started along c. All the others leave it out.", "The hull is built from a list of measured and predicted phases of these elements, in the same method. Most of those were relaxed by a learned potential and then loosely by DFT, which in a few left the potential's cell as it was.", "In our tests the cohesive energies of 22 transition metals missed by 0.4 eV per atom on average, and a compound carries its elements' errors in proportion.", "The states at the Fermi level are averaged over about 0.1 eV.", "The formation energy is relative to hcp Sc (ferromagnetic in r²SCAN, unlike the real metal; the moments lower that metal by about 40 meV per Sc atom), ferromagnetic fcc Co (lower in r²SCAN than its usual form) and grey Sn.", "r²SCAN puts the magnetic metals Cr, Fe and Co too low in energy beside many of their compounds, so one that has been made can seem unstable, most of all where that element is among its competing phases. In our tests, the formation energies of CoSb, Co₂P, Zr₂Co, HfCo₂, FeGe, FeSi and Cr₃Si lay about 0.1 to 0.2 eV per atom above measured ones, but those of Pt's alloys with Cr or Fe (CrPt₃, FePt, FePt₃ and Fe₃Pt) lay about as far below. r²SCAN puts grey tin, the reference for Sn, about 0.1 eV per atom too far below white tin, the metal (against the real difference in Mehl et al., arXiv:2010.07168). So a metal's formation energy can be about 0.1 eV too high for each Sn atom, as our fit to measured intermetallics also finds, with a wide scatter. That changes its energy above the hull only where elemental Sn is a competing phase.", "r²SCAN can give a metal moments that are too large, or that the real one lacks, and can choose the wrong order."], "structure": {"cell": {"a": 5.957, "b": 12.012, "c": 5.924}, "sites": [["Sc", "8j", 0.2045, 0.1555, 0], ["Co", "4a", 0, 0, 0.25], ["Sn", "8j", 0.1983, 0.4063, 0]], "relaxed_in": "r²SCAN", "before_relaxation": {"source": "a calculated one from the Alexandria database", "space_group": "Ibam", "cell": {"a": 5.964, "b": 12.134, "c": 5.778}, "sites": [["Sc", "8j", 0.1901, 0.1584, 0], ["Co", "4a", 0, 0, 0.25], ["Sn", "8j", 0.187, 0.4079, 0]]}}, "values": {"formation_energy_eV_per_atom": -0.473, "energy_above_hull_meV_per_atom": 90, "cohesive_energy_eV_per_atom": 4.33, "band_gap_eV": 0.0, "states_at_fermi_level_per_eV_per_atom": 0.48, "unenhanced_sommerfeld_coefficient_mJ_per_K2_per_mol_of_atoms": 1.12, "density_g_per_cm3": 6.05, "volume_Å3_per_atom": 21.2, "magnetic_order": "antiferromagnetic", "kind_of_order_is_decided_in_this_method": true, "net_moment_μB_per_formula_unit": 0.0, "formation_energy_with_spin_orbit_eV_per_atom": -0.474, "band_gap_with_spin_orbit_eV": 0.0, "states_at_fermi_level_with_spin_orbit_per_eV_per_atom": 0.48, "dimensions_of_bonding": 3, "is_polar": false, "nearest_neighbours_Å": {"Co–Sn": 2.59, "Sc–Co": 2.68}, "neighbours": {"Sc": "2 Co at 2.68 Å (67° apart) and 6 Sn at 3.01 to 3.11 Å", "Co": "4 Sn at 2.59 Å, 4 Sc at 2.68 Å and 2 Co at 2.96 Å", "Sn": "2 Co at 2.59 Å (70° apart), 6 Sc at 3.01 to 3.11 Å and 1 Sn at 3.26 Å"}, "shortest_distances_of_other_pairs_Å": {"Sc–Sc": 3.75}, "lowest_mixture_of_other_formulas": [{"formula": "ScSn", "space_group": "I4_1/amd", "share_of_atoms": 0.6, "formation_energy_eV_per_atom": -0.695, "structure_is_by_analogy": true}, {"formula": "ScCo2Sn", "space_group": "Fm-3m", "share_of_atoms": 0.4, "formation_energy_eV_per_atom": -0.364, "structure_is_from": "the Materials Project"}], "energy_above_that_mixture_meV_per_atom": 90}, "notes_on_the_results": {"notes": ["Another structure of this formula, one built by analogy with a form of Sc₂CoSi₂, in space group C2/m, lies 30 meV per atom below the crystal. That structure has a formation energy of −0.503 eV per atom and 20.4 Å³ per atom, and is listed with 10 atoms in its primitive cell. On its own mesh of k-points, that structure's gap is zero in r²SCAN."]}, "run_times": {"relaxation_and_ground_state": ["The learned potential PET-OMat, first guess at the structure, which DFT may not use (10 atoms): 10 s on 4 vCPUs (AMD EPYC).", "r²SCAN single point, 5 runs (10 atoms): from 11 s (144 k-points, light settings) to 44 s (144 k-points, spin-polarised, light settings) on 4 vCPUs (Intel Xeon), summing to 2.2 min.", "r²SCAN single point, 10 runs (spin-polarised): from 28 s (20 atoms, 72 k-points, light settings) to 1.7 min (20 atoms, 240 k-points) on 16 vCPUs (Intel Xeon), summing to 7.7 min.", "r²SCAN relaxation, 3 runs (spin-polarised, 5 steps): from 15 s to 37 s (both of those: 10 atoms, 200 k-points) on 16 vCPUs (Intel Xeon), summing to 86 s.", "r²SCAN single point with band energies (20 atoms, 240 k-points, bands at 154 k-points, spin-polarised): 46 s on 16 vCPUs (AMD EPYC).", "r²SCAN single point with density of states (20 atoms, 60 k-points, 480-point k-mesh for the density of states, spin-polarised): 86 s on 16 vCPUs (Intel Xeon).", "r²SCAN+SOC single point with density of states (20 atoms, 60 k-points, 480-point k-mesh for the density of states): 4.7 min on 16 vCPUs (Intel Xeon).", "Together these used 4.4 vCPU-hours."]}}